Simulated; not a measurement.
{"film": "amorphous In–Ga–Zn oxide (In:Ga:Zn = 2:3:1)", "defect": "an oxygen vacancy", "method": "Plane-wave PAW DFT in VASP 6.6.1, with the potentials In_d, Ga_d_GW, Zn, O and H, at 450 eV, in a periodic amorphous cell of about 72 metal atoms, made self-consistent at the one k-point (¼, ¼, ¼). Each run begins with a rough one in PBEsol, which in a charged cell gives a BRMIX warning, as it starts from neutral atoms. Every run is a single point at a structure that r²SCAN relaxed in our DFT code, in a cell that a learned potential had quenched. A defect's structure is a minimum from a search about one site. It needn't be the lowest there, nor its charge the stable one. The cell has one defect for about 100 O, and a uniform background cancels any charge. Its O are matched to the perfect film's by the least movement, which also names any vacant site, and a distance from the defect is from the nearest of that site and its H. The O K edge is the absorption of X-rays by one O's 1s electron, in the dipole approximation, as the mean of three polarisations. The cell is made self-consistent, without spin, with a whole 1s electron or half of one taken from that O and from the cell, in the meta-GGA r²SCAN or LAK. With that density held, the empty levels are found at four special k-points. A line's energy is its level, plus the cost in total energy of the whole hole in the same functional, plus one constant for each method, which puts crystalline ZnO's highest peak at 537.6 eV, the median of seven published spectra, which span 1.1 eV. Lines are Gaussians, 1 eV wide at half height, and there are no vibrations or excitations of a second electron. Everything is for 528 to 548 eV. The edge is where the cross-section first reaches 0.25 Mb, the mean energy is weighted by it, and a peak is a maximum that stands out by 3% of the highest. An initial-state shift is the depth of r²SCAN's 1s level with no hole, less the mean in the perfect cell. For that, the levels of the half of the atoms that lie furthest from the defect are aligned with the perfect cell's. The O is the hydroxyl's, or at a vacancy the one within 4 Å whose level the vacancy changes most, up or down. It's compared with the O at the same site of the perfect film. A film's spectrum would be the mean over all its O. The initial-state shifts aren't corrected for the charged defect's periodic images or background. In, Ga and Zn count as bonded to O within 2.65, 2.35 and 2.5 Å, and to H within 2.45, 2.2 and 2.25, and H to O within 1.3.", "film's_making": "The film is modelled by 8 cubic, periodic and stoichiometric cells of 174 atoms, with no surface and no hydrogen of their own. A learned potential cooled each from a melt, at 10 K/ps from 1,900 to 700 K, at no pressure. r²SCAN relaxed the cells to zero pressure, though a cube keeps a shear stress of about 1 GPa, and aged them: it put a vacancy (neutral, and +2) or a proton at each O, or a hydride beside each metal atom, relaxed, undid that and relaxed again, and kept any form that was over 0.04 eV lower with no O–O or metal–metal bond. A wider search can still find lower ones. A sputtered or ALD film isn't made so, and its structure may differ.", "known_errors": "At three sites in r²SCAN with a whole hole, a 3×3×3 mesh in place of the four k-points changed the cross-section by 1% on average, and moved the edge and peaks by at most 0.1 eV, though a faint peak can come or go. No larger cell was tried, and no second code has repeated a spectrum.", "lab_check": "Six measured peaks of crystalline β-Ga₂O₃, In₂O₃ and Mg(OH)₂ were compared with our nearest ones. On the scale that we had fixed beforehand, from the highest peaks of ZnO and MgO, r²SCAN's with a whole hole were 1.0 eV off on average, or 30% of the peaks' spacing, which misses our bar of 15%. That matched different peaks of MgO, so after seeing the spectra we set the scale here on ZnO alone. On it the miss is 0.5 eV (15%) with a whole hole in either functional, which is no fresh test. Half a hole does as well on the oxides, but gives no separate first peak in the hydroxide. The heights weren't checked, and we found no measured spectrum of a film like these or of a defect.", "series": "O K edges: oxygen vacancies in amorphous In–Ga–Zn oxide (In:Ga:Zn = 2:3:1)", "cell": {"name": "cell 4, site 146", "atoms_with_no_defect": "In24 Ga36 Zn12 O102", "side_Å": 13.04, "film's_density_g/cm³": 5.81}, "charge": "+2", "metals_about_the_vacant_site_in_the_perfect_film": "In2Zn2", "atoms_within_4_Å_of_the_defect_or_described_below,_by_their_numbers_in_this_cell,_xyz_in_Å": "the vacant site: 0.00 0.00 0.00; O 137: 0.58 -0.16 1.41; In 6: 1.44 -1.09 -0.29; Zn 67: -1.38 -0.01 1.45; O 146: 0.63 -0.54 -2.08; Zn 66: -1.12 0.14 -1.96; O 140: -1.20 1.99 -1.69; In 15: 0.92 1.92 2.10; O 128: -3.02 0.00 0.56; O 93: 0.90 -2.83 0.92; O 90: -1.44 -1.90 2.13; O 135: -1.04 1.51 2.64; O 99: 2.16 2.33 0.54; Ga 55: 0.50 -1.74 2.75; O 159: -2.34 -1.41 -2.02; O 138: 3.37 -0.45 0.54; O 145: 2.76 -2.18 -1.54; Zn 68: -3.51 -1.73 -0.23; O 74: -0.05 -3.31 -2.15", "about_this_form": ["A wider search in r²SCAN has since found a lower form at this site and charge."], "O": "atom 145", "is": "the most changed O within 4 Å", "neighbours_(and_how_many_O_each_metal_has)": "Ga at 1.87 Å (6 O), In at 2.08 Å (6 O), In at 2.12 Å (5 O)", "from_the_defect_Å": 3.84, "in_the_perfect_film": "Ga at 1.91 Å (5 O), In at 2.05 Å (5 O), In at 2.05 Å (5 O)", "moved_from_there_Å": 0.29, "initial-state_shift_in_r²SCAN_eV": -0.66, "of_which_the_change_from_the_perfect_film_eV": -0.65, "absorption_in_the_perfect_film": {"cross-section_in_Mb_at_every_0.5_eV_from_528_eV": {"r²SCAN, whole hole": "0.00 0.00 0.00 0.00 0.00 0.02 0.08 0.20 0.37 0.58 0.77 0.85 0.70 0.63 0.66 0.64 0.62 0.65 0.69 0.70 0.77 0.99 1.11 0.91 0.65 0.53 0.47 0.45 0.45 0.41 0.34 0.31 0.33 0.32 0.29 0.30 0.35 0.37 0.35 0.32 0.30", "r²SCAN, half a hole": "0.00 0.00 0.00 0.00 0.01 0.04 0.10 0.20 0.37 0.54 0.75 0.90 0.82 0.72 0.68 0.63 0.63 0.68 0.69 0.69 0.79 1.01 1.33 1.33 1.01 0.75 0.64 0.64 0.60 0.49 0.42 0.42 0.40 0.36 0.35 0.39 0.41 0.40 0.39 0.36 0.32", "LAK, whole hole": "0.00 0.00 0.00 0.00 0.00 0.03 0.10 0.21 0.37 0.57 0.76 0.82 0.70 0.65 0.67 0.63 0.58 0.60 0.65 0.67 0.75 0.96 1.09 0.90 0.63 0.50 0.44 0.42 0.43 0.40 0.33 0.31 0.31 0.30 0.28 0.30 0.34 0.36 0.35 0.31 0.28"}, "peaks_in_eV_(and_Mb)": {"r²SCAN, whole hole": "533.4 (0.85), 538.9 (1.11), 546.4 (0.37)", "r²SCAN, half a hole": "533.5 (0.90), 539.2 (1.39), 546.0 (0.41)", "LAK, whole hole": "533.4 (0.83), 538.9 (1.09), 546.5 (0.36)"}, "edge_eV": {"r²SCAN, whole hole": 531.67, "r²SCAN, half a hole": 531.66, "LAK, whole hole": 531.64}, "mean_energy_eV": {"r²SCAN, whole hole": 538.58, "r²SCAN, half a hole": 538.87, "LAK, whole hole": 538.55}}, "absorption_with_the_defect": {"cross-section_in_Mb_at_every_0.5_eV_from_528_eV": {"r²SCAN, whole hole": "0.00 0.00 0.00 0.00 0.01 0.04 0.10 0.20 0.35 0.61 0.83 0.81 0.73 0.70 0.65 0.56 0.48 0.51 0.59 0.69 0.70 0.75 0.93 1.00 0.93 0.81 0.71 0.63 0.53 0.42 0.37 0.32 0.26 0.24 0.28 0.33 0.37 0.38 0.35 0.31 0.30", "r²SCAN, half a hole": "0.00 0.00 0.00 0.01 0.03 0.07 0.13 0.23 0.37 0.62 0.84 0.78 0.68 0.75 0.73 0.58 0.53 0.57 0.68 0.72 0.70 0.83 0.98 1.04 1.06 1.06 1.01 0.93 0.79 0.63 0.51 0.40 0.34 0.34 0.37 0.40 0.44 0.42 0.38 0.36 0.35", "LAK, whole hole": "0.00 0.00 0.00 0.00 0.01 0.05 0.11 0.21 0.36 0.61 0.81 0.78 0.71 0.67 0.63 0.54 0.49 0.52 0.58 0.68 0.69 0.74 0.89 0.94 0.87 0.76 0.67 0.59 0.51 0.42 0.37 0.32 0.26 0.25 0.28 0.34 0.38 0.38 0.33 0.30 0.29"}, "peaks_in_eV_(and_Mb)": {"r²SCAN, whole hole": "533.1 (0.85), 539.4 (1.00), 546.4 (0.38)", "r²SCAN, half a hole": "533.1 (0.85), 534.7 (0.77), 537.3 (0.73), 540.3 (1.06), 546.1 (0.44)", "LAK, whole hole": "533.1 (0.83), 539.4 (0.94), 546.2 (0.39)"}, "edge_eV": {"r²SCAN, whole hole": 531.69, "r²SCAN, half a hole": 531.58, "LAK, whole hole": 531.67}, "mean_energy_eV": {"r²SCAN, whole hole": 538.7, "r²SCAN, half a hole": 539.01, "LAK, whole hole": 538.69}}, "change_from_the_perfect_film_eV": {"edge": {"r²SCAN, whole hole": 0.02, "r²SCAN, half a hole": -0.07, "LAK, whole hole": 0.03}, "mean energy": {"r²SCAN, whole hole": 0.12, "r²SCAN, half a hole": 0.14, "LAK, whole hole": 0.14}}, "run_times": ["r²SCAN ground state, with core levels and field gradients, in VASP, 2 runs (173 to 174 atoms): 503 to 665 s each on 16 vCPUs (AMD EPYC, Intel Xeon).", "r²SCAN single point with a core hole, and its absorption at that density, in VASP, 2 runs (173 to 174 atoms): 2,390 to 2,785 s each on 16 vCPUs (AMD EPYC, Intel Xeon).", "r²SCAN single point with half a core hole, and its absorption at that density, in VASP, 2 runs (173 to 174 atoms): 1,489 to 1,758 s each on 16 vCPUs (AMD EPYC).", "LAK single point with a core hole, and its absorption at that density, in VASP, 2 runs (173 to 174 atoms): 2,325 to 3,370 s each on 16 vCPUs (AMD EPYC).", "LAK ground state, with core levels and field gradients, in VASP, 2 runs (173 to 174 atoms): 734 to 785 s each on 16 vCPUs (AMD EPYC)."]}